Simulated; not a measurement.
{"formula": "NbS", "space_group": "P6_3/mmc", "property": "shifts of the vibrations at Γ with pressure", "method": {"name": "harmonic modes at Γ, from force constants by perturbation theory in r²SCAN, in cells with 2% less and more volume, with the shape and atoms relaxed", "program": "The DFT code, with our own scripts for the modes and their slopes", "known_error": "In our only test on a metal, Sb, the slope was nearly twice the measured one, while in 14 insulators without moments, half of 62 measured slopes, all under 10 cm⁻¹ per GPa, were met within 0.4."}, "notes": ["A Grüneisen parameter is −d ln ν/d ln V, and a slope is that times the frequency over the bulk modulus, both at zero pressure and 0 K.", "In our tests, two codes' Grüneisen parameters differed by up to 0.15 for lines above 170 cm⁻¹, and mostly by up to 0.4 for those from 90 to 150, and none under 90 was compared. For a line near 90 cm⁻¹ that pressure softens fast, they were −5.9 and −4.4.", "In our tests on 20 non-magnetic metals in r²SCAN, 1.5 times the k-points along each axis changed the highest line's Grüneisen parameter by 3% or less in 18, and by 10 and 14% in the other two.", "The k-points can move a metal's low modes far: in our tests a denser mesh raised one by half in one metal, and made a large imaginary one real in another."], "caution": "Some of these results are doubtful; see the notes after them.", "values": {"highest_mode_slope_cm-1_per_GPa": 3.9, "highest_mode_gruneisen_parameter": 1.89, "least_gruneisen_parameter_of_modes_from_50_cm-1": 1.39, "modes": [{"frequency_cm-1": 146, "symmetry": "E2u", "allowed_in": "neither Raman nor infrared", "gruneisen_parameter": 2.0, "slope_cm-1_per_GPa": 1.6, "kinetic_energy_and_motion": "Nb 100%"}, {"frequency_cm-1": 189, "symmetry": "B2u", "allowed_in": "neither Raman nor infrared", "gruneisen_parameter": 2.66, "slope_cm-1_per_GPa": 2.7, "kinetic_energy_and_motion": "Nb 100%"}, {"frequency_cm-1": 270, "symmetry": "A2u", "allowed_in": "infrared", "gruneisen_parameter": 3.38, "slope_cm-1_per_GPa": 5.0, "kinetic_energy_and_motion": "S 74%, Nb 26%; stretches Nb–S"}, {"frequency_cm-1": 309, "symmetry": "E2g", "allowed_in": "Raman", "gruneisen_parameter": 1.39, "slope_cm-1_per_GPa": 2.3, "kinetic_energy_and_motion": "S 100%"}, {"frequency_cm-1": 312, "symmetry": "E1u", "allowed_in": "infrared", "gruneisen_parameter": 1.48, "slope_cm-1_per_GPa": 2.5, "kinetic_energy_and_motion": "S 74%, Nb 26%; stretches Nb–S"}, {"frequency_cm-1": 379, "symmetry": "B1g", "allowed_in": "neither Raman nor infrared", "gruneisen_parameter": 1.89, "slope_cm-1_per_GPa": 3.9, "kinetic_energy_and_motion": "S 100%; stretches Nb–S"}], "bulk_modulus_GPa": 185, "percent_change_of_axes_for_1_percent_of_volume": {"a": 0.39, "c": 0.22}}, "structure": {"cell": {"a": 3.299, "c": 6.624}, "sites": [["Nb", "2a", 0, 0, 0], ["S", "2c", "1/3", "2/3", 0.25]], "relaxed_in": "r²SCAN", "starting_structure": "a measured one from the Crystallography Open Database"}, "ground_state": {"method": "r²SCAN", "program": "dft", "energy_above_hull_meV_per_atom": 79, "magnetic_order": "none"}, "notes_on_the_results": {"notes": ["If it's really a metal, free electrons largely hide the infrared lines.", "Its harmonic spectrum, by frozen waves, has a mode of 95i cm⁻¹ at M, so the crystal may distort at 0 K, and all of this is for the undistorted structure."]}, "run_times": {"this_property": ["r²SCAN relaxation in a fixed cell, 5 runs (4 atoms, 4,000 k-points, 1 step): 7 to 8 s each on 16 vCPUs (AMD EPYC), summing to 37 s.", "r²SCAN DFPT Γ-point phonons with their ground state, 3 runs (4 atoms, 4,000 k-points): 2.0 to 2.2 min each on 16 vCPUs (AMD EPYC), summing to 6.1 min.", "Together these used 1.8 vCPU-hours."]}}